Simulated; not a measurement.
{"series": "Core levels after adsorption of the compounds MCl4 on fluorinated monoclinic HfO₂(-111), with 18.3 F per nm²", "what_changes": "the central atom M", "about": "These values are gathered from the members' own records, and the series may have further members that aren't given here. A pair of members is compared in the methods that have both. The methods disagree on it if two put it in opposite orders, each by more than any stated margin, and it's otherwise too close to tell if one is within that margin. Signs are counted likewise. A percentage is null where the mean size is within the margin. Agreement between methods doesn't show that they're right.", "quantities": [{"quantity": "shift of the named atom's line from the free molecule's, in eV", "methods_and_checks": ["Plane-wave PAW DFT in VASP 6.6.1, as the difference of total energies with and without a core hole, corrected on a surface for the hole's periodic images. Each functional takes the same structure, which r²SCAN+rVV10 in our DFT code relaxed, mostly from a learned potential's proposal. Each element's binding energies are tied to one measured line, so the functionals' agreement on their size shows little, and it's their changes between members that test them. The runs have a frozen core, and on our test molecules r²SCAN's 2p shifts of Al, Si, P and S were on average 6 to 7% larger than all-electron PySCF's, by up to 0.6 eV, and some metals' were off by as large a share or more. A small shift whose initial- and final-state parts nearly cancel can be off by a larger one. A member with unlike atoms of an element gives the sort that its note names. Unless the quantity names an element, that atom can be of another element from one member to the next, as the one that binds comes first. Outside metals each face has its own zero, its vacuum level, so a change of binding energy between faces includes that of their potentials, and spectra wouldn't show it as it stands. Members can differ in their site and coverage, and their own records have the known errors."], "members": [{"member": "TiCl4", "note": "2p3/2 of Ti in TiCl4, bonded to 4 Cl, and to 2 F of the surface; counted from free TiCl4's Ti bonded to 4 Cl; its own record has a doubt; its sort is unchecked against measurements", "r²SCAN": -0.15, "HSE06": -0.06, "PBEsol": -0.21}, {"member": "ZrCl4", "note": "3d5/2 of Zr in ZrCl4, bonded to 4 Cl, and to 3 F of the surface; counted from free ZrCl4's Zr bonded to 4 Cl; its own record has a doubt; its sort is unchecked against measurements", "r²SCAN": -0.49, "HSE06": -0.43, "PBEsol": -0.56}, {"member": "HfCl4", "note": "4f7/2 of Hf in HfCl4, bonded to 4 Cl, and to 2 F of the surface; counted from free HfCl4's Hf bonded to 4 Cl; its own record has a doubt; its sort is unchecked against measurements", "r²SCAN": -0.61, "HSE06": -0.55, "PBEsol": -0.69}], "agreement": {"margin": 0.1, "all methods": {"on_each_member's_sign": {"agree": 2, "disagree": 0, "too_close_to_tell": 1}, "on_each_pair's_order": {"agree": 3, "disagree": 0}}, "HSE06 against r²SCAN": {"on_each_member's_sign": {"agree": 2, "disagree": 0, "too_close_to_tell": 1}, "on_each_pair's_order": {"agree": 3, "disagree": 0}, "mean_difference": 0.07, "mean_absolute_difference_as_percent_of_the_mean_size": 16.8, "mean_absolute_difference_in_changes_between_members_as_percent_of_their_mean_size": 6.5}, "PBEsol against r²SCAN": {"on_each_member's_sign": {"agree": 3, "disagree": 0}, "on_each_pair's_order": {"agree": 3, "disagree": 0}, "mean_difference": -0.07, "mean_absolute_difference_as_percent_of_the_mean_size": 16.8, "mean_absolute_difference_in_changes_between_members_as_percent_of_their_mean_size": 4.3}}}, {"quantity": "Cl 2p3/2 binding energy from the clean face's vacuum level, in eV", "methods_and_checks": ["Plane-wave PAW DFT in VASP 6.6.1, as the difference of total energies with and without a core hole, corrected on a surface for the hole's periodic images. Each functional takes the same structure, which r²SCAN+rVV10 in our DFT code relaxed, mostly from a learned potential's proposal. Each element's binding energies are tied to one measured line, so the functionals' agreement on their size shows little, and it's their changes between members that test them. The runs have a frozen core, and on our test molecules r²SCAN's 2p shifts of Al, Si, P and S were on average 6 to 7% larger than all-electron PySCF's, by up to 0.6 eV, and some metals' were off by as large a share or more. A small shift whose initial- and final-state parts nearly cancel can be off by a larger one. A member with unlike atoms of an element gives the sort that its note names. Unless the quantity names an element, that atom can be of another element from one member to the next, as the one that binds comes first. Outside metals each face has its own zero, its vacuum level, so a change of binding energy between faces includes that of their potentials, and spectra wouldn't show it as it stands. Members can differ in their site and coverage, and their own records have the known errors."], "members": [{"member": "TiCl4", "note": "2p3/2 of Cl in TiCl4, bonded to Ti, and to Hf of the surface; its own record has a doubt; its sort is unchecked against measurements", "r²SCAN": 205.38, "HSE06": 205.46, "PBEsol": 205.31}, {"member": "ZrCl4", "note": "2p3/2 of Cl in ZrCl4, bonded to Zr, and to Hf of the surface; its own record has a doubt; its sort is unchecked against measurements", "r²SCAN": 204.75, "HSE06": 204.83, "PBEsol": 204.72}, {"member": "HfCl4", "note": "2p3/2 of Cl in HfCl4, bonded to Hf, and to Hf of the surface; its own record has a doubt; its sort is unchecked against measurements", "r²SCAN": 205.45, "HSE06": 205.52, "PBEsol": 205.38}], "agreement": {"margin": 0.1, "all methods": {"on_each_member's_sign": {"agree": 3, "disagree": 0}, "on_each_pair's_order": {"agree": 2, "disagree": 0, "too_close_to_tell": 1}}, "HSE06 against r²SCAN": {"on_each_member's_sign": {"agree": 3, "disagree": 0}, "on_each_pair's_order": {"agree": 2, "disagree": 0, "too_close_to_tell": 1}, "mean_difference": 0.0767, "mean_absolute_difference_as_percent_of_the_mean_size": 0.0, "mean_absolute_difference_in_changes_between_members_as_percent_of_their_mean_size": 1.4}, "PBEsol against r²SCAN": {"on_each_member's_sign": {"agree": 3, "disagree": 0}, "on_each_pair's_order": {"agree": 2, "disagree": 0, "too_close_to_tell": 1}, "mean_difference": -0.0567, "mean_absolute_difference_as_percent_of_the_mean_size": 0.0, "mean_absolute_difference_in_changes_between_members_as_percent_of_their_mean_size": 5.7}}}, {"quantity": "shift from the substrate's own line, of a surface atom that the species has changed, in eV", "methods_and_checks": ["Plane-wave PAW DFT in VASP 6.6.1, as the difference of total energies with and without a core hole, corrected on a surface for the hole's periodic images. Each functional takes the same structure, which r²SCAN+rVV10 in our DFT code relaxed, mostly from a learned potential's proposal. Each element's binding energies are tied to one measured line, so the functionals' agreement on their size shows little, and it's their changes between members that test them. The runs have a frozen core, and on our test molecules r²SCAN's 2p shifts of Al, Si, P and S were on average 6 to 7% larger than all-electron PySCF's, by up to 0.6 eV, and some metals' were off by as large a share or more. A small shift whose initial- and final-state parts nearly cancel can be off by a larger one. A member with unlike atoms of an element gives the sort that its note names. Unless the quantity names an element, that atom can be of another element from one member to the next, as the one that binds comes first. Outside metals each face has its own zero, its vacuum level, so a change of binding energy between faces includes that of their potentials, and spectra wouldn't show it as it stands. Members can differ in their site and coverage, and their own records have the known errors."], "members": [{"member": "TiCl4", "note": "4f7/2 of surface Hf bonded to 3 O and 3 F, and to Cl of the species; its own record has a doubt; its sort is unchecked against measurements", "r²SCAN": 0.79, "HSE06": 0.83, "PBEsol": 0.74}, {"member": "ZrCl4", "note": "4f7/2 of surface Hf bonded to 3 O and 4 F, and to Cl of the species; its own record has a doubt; its sort is unchecked against measurements. Its energy was slow to settle, probably as electrons drifted into a level that the hole pulls down, so every functional's value may include some or all of that transfer.", "HSE06": 1.05, "PBEsol": 0.93}, {"member": "HfCl4", "note": "4f7/2 of surface Hf bonded to 3 O and 4 F, and to Cl of the species; its own record has a doubt; its sort is unchecked against measurements. Its energy was slow to settle, probably as electrons drifted into a level that the hole pulls down, so every functional's value may include some or all of that transfer.", "HSE06": 1.01, "PBEsol": 0.9}]}]}